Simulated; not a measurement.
{"film": "amorphous In–Zn oxide (In:Zn = 1:2)", "defect": "an oxygen vacancy", "method": "Plane-wave PAW DFT in VASP 6.6.1, with the potentials In_d, Ga_d_GW, Zn, O and H, at 450 eV, in a periodic amorphous cell of about 72 metal atoms, made self-consistent at the one k-point (¼, ¼, ¼). Each run begins with a rough one in PBEsol, which in a charged cell gives a BRMIX warning, as it starts from neutral atoms. Every run is a single point at a structure that r²SCAN relaxed in our DFT code, in a cell that a learned potential had quenched. A defect's structure is a minimum from a search about one site. It needn't be the lowest there, nor its charge the stable one. The cell has one defect for about 100 O, and a uniform background cancels any charge. Its O are matched to the perfect film's by the least movement, which also names any vacant site, and a distance from the defect is from the nearest of that site and its H. The O K edge is the absorption of X-rays by one O's 1s electron, in the dipole approximation, as the mean of three polarisations. The cell is made self-consistent, without spin, with a whole 1s electron or half of one taken from that O and from the cell, in the meta-GGA r²SCAN or LAK. With that density held, the empty levels are found at four special k-points. A line's energy is its level, plus the cost in total energy of the whole hole in the same functional, plus one constant for each method, which puts crystalline ZnO's highest peak at 537.6 eV, the median of seven published spectra, which span 1.1 eV. Lines are Gaussians, 1 eV wide at half height, and there are no vibrations or excitations of a second electron. Everything is for 528 to 548 eV. The edge is where the cross-section first reaches 0.25 Mb, the mean energy is weighted by it, and a peak is a maximum that stands out by 3% of the highest. An initial-state shift is the depth of r²SCAN's 1s level with no hole, less the mean in the perfect cell. For that, the levels of the half of the atoms that lie furthest from the defect are aligned with the perfect cell's. The O is the hydroxyl's, or at a vacancy the one within 4 Å whose level the vacancy changes most, up or down. It's compared with the O at the same site of the perfect film. A film's spectrum would be the mean over all its O. In, Ga and Zn count as bonded to O within 2.65, 2.35 and 2.5 Å, and to H within 2.45, 2.2 and 2.25, and H to O within 1.3. Sites with no such form, which can be most of them, give no value. Two sites that lead to one form count once, and a quantity is over those that have it in all its methods.", "film's_making": "The film is modelled by 7 cubic, periodic and stoichiometric cells of 156 atoms, with no surface and no hydrogen of their own. A learned potential cooled each from a melt, at 10 K/ps from 1,900 to 700 K, at no pressure. 1 more of this film's cells was dropped for beginning to crystallise. r²SCAN relaxed the cells to zero pressure, though a cube keeps a shear stress of about 1 GPa, and aged them: it put a vacancy (neutral, and +2) or a proton at each O, or a hydride beside each metal atom, relaxed, undid that and relaxed again, and kept any form that was over 0.04 eV lower with no O–O or metal–metal bond. A wider search can still find lower ones. A sputtered or ALD film isn't made so, and its structure may differ.", "known_errors": "At three sites in r²SCAN with a whole hole, a 3×3×3 mesh in place of the four k-points changed the cross-section by 1% on average, and moved the edge and peaks by at most 0.1 eV, though a faint peak can come or go. No larger cell was tried, and no second code has repeated a spectrum.", "lab_check": "Six measured peaks of crystalline β-Ga₂O₃, In₂O₃ and Mg(OH)₂ were compared with our nearest ones. On the scale that we had fixed beforehand, from the highest peaks of ZnO and MgO, r²SCAN's with a whole hole were 1.0 eV off on average, or 30% of the peaks' spacing, which misses our bar of 15%. That matched different peaks of MgO, so after seeing the spectra we set the scale here on ZnO alone. On it the miss is 0.5 eV (15%) with a whole hole in either functional, which is no fresh test. Half a hole does as well on the oxides, but gives no separate first peak in the hydroxide. The heights weren't checked, and we found no measured spectrum of a film like these or of a defect.", "summary_of": "O K edges", "density_g/cm³": 6.17, "cells": 7, "the change from the perfect film in the edge of the most changed O within 4 Å at charge +2, in eV": {"values": 31, "how_many_of_those_are_of_a_form_that": {"leaves a lasting rearrangement of the film": 13, "relaxes to another structure in HSE06": 1, "lies over another that a wider search found at its site": 5}, "mean": {"r²SCAN, whole hole": -0.19, "r²SCAN, half a hole": -0.22, "LAK, whole hole": -0.24}, "standard_deviation": {"r²SCAN, whole hole": 0.34, "r²SCAN, half a hole": 0.35, "LAK, whole hole": 0.37}, "least": {"r²SCAN, whole hole": -1.05, "r²SCAN, half a hole": -0.84, "LAK, whole hole": -1.23}, "most": {"r²SCAN, whole hole": 0.34, "r²SCAN, half a hole": 0.37, "LAK, whole hole": 0.34}, "mean_by_the_atom's_neighbours,_or_for_a_hydroxyl's_H_by_its_O's": {"In2Zn (3 values)": {"r²SCAN, whole hole": -0.32, "r²SCAN, half a hole": -0.32, "LAK, whole hole": -0.34}, "In2Zn2 (8 values)": {"r²SCAN, whole hole": -0.11, "r²SCAN, half a hole": -0.16, "LAK, whole hole": -0.15}, "InZn3 (10 values)": {"r²SCAN, whole hole": -0.07, "r²SCAN, half a hole": -0.13, "LAK, whole hole": -0.11}, "Zn4 (5 values)": {"r²SCAN, whole hole": -0.35, "r²SCAN, half a hole": -0.4, "LAK, whole hole": -0.42}}}, "the change from the perfect film in the edge of the most changed O within 4 Å at charge 0, in eV": {"values": 26, "how_many_of_those_are_of_a_form_that": {"is shallow in r²SCAN, and may ionise in a larger cell": 8, "leaves a lasting rearrangement of the film": 5, "relaxes to another structure in HSE06": 2, "lies over another that a wider search found at its site": 1}, "mean": {"r²SCAN, whole hole": -0.27, "r²SCAN, half a hole": -0.38, "LAK, whole hole": -0.28}, "standard_deviation": {"r²SCAN, whole hole": 0.25, "r²SCAN, half a hole": 0.3, "LAK, whole hole": 0.26}, "least": {"r²SCAN, whole hole": -0.79, "r²SCAN, half a hole": -1.05}, "most": {"r²SCAN, whole hole": 0.41, "r²SCAN, half a hole": 0.17, "LAK, whole hole": 0.41}, "mean_by_the_atom's_neighbours,_or_for_a_hydroxyl's_H_by_its_O's": {"In2Zn2 (8 values)": {"r²SCAN, whole hole": -0.31, "r²SCAN, half a hole": -0.4, "LAK, whole hole": -0.32}, "InZn2 (3 values)": {"r²SCAN, whole hole": -0.13, "r²SCAN, half a hole": -0.18, "LAK, whole hole": -0.11}, "InZn3 (9 values)": {"r²SCAN, whole hole": -0.27, "r²SCAN, half a hole": -0.38, "LAK, whole hole": -0.27}}}, "the change from the perfect film in the mean energy of the most changed O within 4 Å at charge +2, in eV": {"values": 31, "how_many_of_those_are_of_a_form_that": {"leaves a lasting rearrangement of the film": 13, "relaxes to another structure in HSE06": 1, "lies over another that a wider search found at its site": 5}, "mean": {"r²SCAN, whole hole": -0.16, "r²SCAN, half a hole": -0.2, "LAK, whole hole": -0.18}, "standard_deviation": {"r²SCAN, whole hole": 0.21, "r²SCAN, half a hole": 0.21, "LAK, whole hole": 0.21}, "least": {"r²SCAN, whole hole": -0.67, "r²SCAN, half a hole": -0.63, "LAK, whole hole": -0.7}, "most": {"r²SCAN, whole hole": 0.17, "r²SCAN, half a hole": 0.17, "LAK, whole hole": 0.15}, "mean_by_the_atom's_neighbours,_or_for_a_hydroxyl's_H_by_its_O's": {"In2Zn (3 values)": {"r²SCAN, whole hole": 0.02, "r²SCAN, half a hole": -0.08, "LAK, whole hole": 0.0}, "In2Zn2 (8 values)": {"r²SCAN, whole hole": -0.15, "r²SCAN, half a hole": -0.17, "LAK, whole hole": -0.16}, "InZn3 (10 values)": {"r²SCAN, whole hole": -0.22, "r²SCAN, half a hole": -0.24, "LAK, whole hole": -0.23}, "Zn4 (5 values)": {"r²SCAN, whole hole": -0.14, "r²SCAN, half a hole": -0.19, "LAK, whole hole": -0.15}}}, "the change from the perfect film in the mean energy of the most changed O within 4 Å at charge 0, in eV": {"values": 26, "how_many_of_those_are_of_a_form_that": {"is shallow in r²SCAN, and may ionise in a larger cell": 8, "leaves a lasting rearrangement of the film": 5, "relaxes to another structure in HSE06": 2, "lies over another that a wider search found at its site": 1}, "mean": {"r²SCAN, whole hole": 0.01, "r²SCAN, half a hole": -0.07, "LAK, whole hole": 0.01}, "standard_deviation": {"r²SCAN, whole hole": 0.14, "r²SCAN, half a hole": 0.18, "LAK, whole hole": 0.14}, "least": {"r²SCAN, whole hole": -0.23, "r²SCAN, half a hole": -0.35, "LAK, whole hole": -0.23}, "most": {"r²SCAN, whole hole": 0.37, "r²SCAN, half a hole": 0.33, "LAK, whole hole": 0.35}, "mean_by_the_atom's_neighbours,_or_for_a_hydroxyl's_H_by_its_O's": {"In2Zn2 (8 values)": {"r²SCAN, whole hole": -0.02, "r²SCAN, half a hole": -0.13, "LAK, whole hole": -0.02}, "InZn2 (3 values)": {"r²SCAN, whole hole": 0.08, "r²SCAN, half a hole": 0.09, "LAK, whole hole": 0.08}, "InZn3 (9 values)": {"r²SCAN, whole hole": 0.0, "r²SCAN, half a hole": -0.08, "LAK, whole hole": 0.0}}}, "the edge of the most changed O within 4 Å at charge +2, in eV": {"values": 31, "how_many_of_those_are_of_a_form_that": {"leaves a lasting rearrangement of the film": 13, "relaxes to another structure in HSE06": 1, "lies over another that a wider search found at its site": 5}, "mean": {"r²SCAN, whole hole": 531.48, "r²SCAN, half a hole": 531.25, "LAK, whole hole": 531.37}, "standard_deviation": {"r²SCAN, whole hole": 0.39, "r²SCAN, half a hole": 0.38, "LAK, whole hole": 0.4}, "least": {"r²SCAN, whole hole": 530.34, "r²SCAN, half a hole": 530.29, "LAK, whole hole": 530.11}, "most": {"r²SCAN, whole hole": 532.23, "r²SCAN, half a hole": 532.07, "LAK, whole hole": 532.06}, "mean_by_the_atom's_neighbours,_or_for_a_hydroxyl's_H_by_its_O's": {"In2Zn (3 values)": {"r²SCAN, whole hole": 531.24, "r²SCAN, half a hole": 531.02, "LAK, whole hole": 531.2}, "In2Zn2 (8 values)": {"r²SCAN, whole hole": 531.57, "r²SCAN, half a hole": 531.33, "LAK, whole hole": 531.5}, "InZn3 (10 values)": {"r²SCAN, whole hole": 531.64, "r²SCAN, half a hole": 531.39, "LAK, whole hole": 531.54}, "Zn4 (5 values)": {"r²SCAN, whole hole": 531.78, "r²SCAN, half a hole": 531.59, "LAK, whole hole": 531.6}}}, "the edge of the most changed O within 4 Å at charge 0, in eV": {"values": 26, "how_many_of_those_are_of_a_form_that": {"is shallow in r²SCAN, and may ionise in a larger cell": 8, "leaves a lasting rearrangement of the film": 5, "relaxes to another structure in HSE06": 2, "lies over another that a wider search found at its site": 1}, "mean": {"r²SCAN, whole hole": 531.48, "r²SCAN, half a hole": 531.22, "LAK, whole hole": 531.4}, "standard_deviation": {"r²SCAN, whole hole": 0.35, "r²SCAN, half a hole": 0.38, "LAK, whole hole": 0.34}, "least": {"r²SCAN, whole hole": 530.9, "r²SCAN, half a hole": 530.71, "LAK, whole hole": 530.84}, "mean_by_the_atom's_neighbours,_or_for_a_hydroxyl's_H_by_its_O's": {"In2Zn2 (8 values)": {"r²SCAN, whole hole": 531.28, "r²SCAN, half a hole": 531.02, "LAK, whole hole": 531.21}, "InZn2 (3 values)": {"r²SCAN, whole hole": 531.32, "r²SCAN, half a hole": 531.11, "LAK, whole hole": 531.25}, "InZn3 (9 values)": {"r²SCAN, whole hole": 531.68, "r²SCAN, half a hole": 531.4, "LAK, whole hole": 531.61}}}, "the mean energy of the most changed O within 4 Å at charge +2, in eV": {"values": 31, "how_many_of_those_are_of_a_form_that": {"leaves a lasting rearrangement of the film": 13, "relaxes to another structure in HSE06": 1, "lies over another that a wider search found at its site": 5}, "mean": {"r²SCAN, whole hole": 538.37, "r²SCAN, half a hole": 538.48, "LAK, whole hole": 538.32}, "standard_deviation": {"r²SCAN, whole hole": 0.23, "r²SCAN, half a hole": 0.27, "LAK, whole hole": 0.23}, "least": {"r²SCAN, whole hole": 537.67, "r²SCAN, half a hole": 537.7, "LAK, whole hole": 537.62}, "most": {"r²SCAN, whole hole": 538.89, "r²SCAN, half a hole": 539.05, "LAK, whole hole": 538.83}, "mean_by_the_atom's_neighbours,_or_for_a_hydroxyl's_H_by_its_O's": {"In2Zn (3 values)": {"r²SCAN, whole hole": 538.42, "r²SCAN, half a hole": 538.49, "LAK, whole hole": 538.38}, "In2Zn2 (8 values)": {"r²SCAN, whole hole": 538.3, "r²SCAN, half a hole": 538.44, "LAK, whole hole": 538.27}, "InZn3 (10 values)": {"r²SCAN, whole hole": 538.41, "r²SCAN, half a hole": 538.53, "LAK, whole hole": 538.36}, "Zn4 (5 values)": {"r²SCAN, whole hole": 538.49, "r²SCAN, half a hole": 538.66, "LAK, whole hole": 538.41}}}, "the mean energy of the most changed O within 4 Å at charge 0, in eV": {"values": 26, "how_many_of_those_are_of_a_form_that": {"is shallow in r²SCAN, and may ionise in a larger cell": 8, "leaves a lasting rearrangement of the film": 5, "relaxes to another structure in HSE06": 2, "lies over another that a wider search found at its site": 1}, "mean": {"r²SCAN, whole hole": 538.47, "r²SCAN, half a hole": 538.56, "LAK, whole hole": 538.42}, "standard_deviation": {"r²SCAN, whole hole": 0.19, "r²SCAN, half a hole": 0.24, "LAK, whole hole": 0.19}, "least": {"r²SCAN, whole hole": 538.15, "r²SCAN, half a hole": 538.09}, "most": {"r²SCAN, whole hole": 538.79, "r²SCAN, half a hole": 538.99, "LAK, whole hole": 538.77}, "mean_by_the_atom's_neighbours,_or_for_a_hydroxyl's_H_by_its_O's": {"In2Zn2 (8 values)": {"r²SCAN, whole hole": 538.38, "r²SCAN, half a hole": 538.4, "LAK, whole hole": 538.35}, "InZn2 (3 values)": {"r²SCAN, whole hole": 538.52, "r²SCAN, half a hole": 538.63, "LAK, whole hole": 538.47}, "InZn3 (9 values)": {"r²SCAN, whole hole": 538.51, "r²SCAN, half a hole": 538.66, "LAK, whole hole": 538.47}}}}